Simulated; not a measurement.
{"formula": "CdAsP", "space_group": "I2_12_12_1", "property": "point defect", "of": {"defect": "C on P's site"}, "method": {"name": "HSE06 supercell at one k-point, with the atoms held where r²SCAN left them after a search in PBEsol, and corrected for its size", "program": "VASP 6.6.1, with our DFT code for the band gap and the permittivities, our DFT code for the step to the valence-band top, and pydefect 0.10.1 for the correction", "known_error": "Only two deep acceptors' levels were checked, which were 0.06 and 0.13 eV deeper than measured. Any check of this hybrid's levels against measurement, here or in the notes, used r²SCAN's step from the supercell's highest filled level to the valence-band top. None was repeated with the hybrid's own step, which is used here. That step is calculated in our DFT code, and is taken to be the same in VASP."}, "notes": ["Charges from +3 to −1 were calculated, in a supercell of 48 atoms whose images lie 11.2 Å apart. There, at one mean-value k-point, away from Γ, VASP relaxed 17 defect structures with PBEsol, and then, with r²SCAN, the best at each charge that the defect held. A relaxation stops, often at its first step in the second functional, once it is predicted to gain under 4 meV more in the first or 8 meV in the second, and that gain is counted. One that runs out of steps may have up to 50 meV left. The size correction (after Kumagai and Oba) uses a static permittivity of 13.0 to 17.0 by axis.", "Only the nearest neighbours are listed, so longer bonds may be left out."], "structure": {"cell": {"a": 4.594, "b": 7.627, "c": 8.175}, "sites": [["Cd", "4a", 0.1351, 0, 0.25], ["As", "4b", 0.25, 0.5579, 0], ["P", "4c", 0, 0.25, 0.6711]], "relaxed_in": "r²SCAN", "starting_structure": "a calculated one from the Materials Project"}, "values": {"host_band_gap_eV": 1.15, "stable_charges": [1, -1], "transition_levels": [{"charges": "+1/-1", "above_valence_band_eV": 0.45, "below_conduction_band_eV": 0.7}]}, "ground_state": {"method": "r²SCAN", "program": "our DFT code", "energy_above_hull_meV_per_atom": 30, "magnetic_order": "none"}, "notes_on_the_results": {"notes": ["VASP then ran HSE06 on four of the defect's structures and on the perfect cell, with the atoms held. Those are the states that were stable in r²SCAN or might become so, and the hybrid hasn't tested any other charge. The valence-band top is the perfect cell's highest level, moved by HSE06's own step from its k-point to the true top, and the gap of 1.1 eV is HSE06's by our DFT code. The step from the perfect cell's highest filled level to the valence-band top is 0.31 eV, by two HSE06 runs in our DFT code on r²SCAN's structures: the perfect supercell at its one k-point, and the crystal's own cell on a k-mesh. Having only one k-point shifts that level, usually downwards through the exact exchange, and counting the step from it cancels that error.", "As the Fermi level rises through the gap, the defect's charge goes from +1 to −1. (+1/−1) lies 0.45 eV above the valence-band top and 0.70 eV below the conduction-band bottom. It takes more than one electron at once (negative U), and there the charge 0 lies 0.44 eV higher by a hydrogen-like estimate.", "Counting from the valence-band top, the study from r²SCAN's energies, in the same gap, has (+1/−1) at 0.38 eV.", "At a charge of −1, it has 2 As at 1.98 Å and 2 Cd at 2.31 Å, where P had 2 As at 2.33 Å and 2 Cd at 2.62 Å. At a charge of +1, it has 1 P at 1.83 Å, 2 As at 2.01 Å and 1 Cd at 2.28 Å, where P had 2 As at 2.33 Å and 2 Cd at 2.62 Å (of which 1 Cd is now 3.96 Å away), and lies 1.1 Å off the site, and one P atom has moved 0.9 Å towards the defect's site.", "The remaining notes are on the crystal's structure and ground state.", "At its size, the gap in r²SCAN is typically 20 to 40% too narrow, by our tests, and can be under half the real one."]}, "run_times": {"this_property": ["Our DFT code, r²SCAN single point (6 atoms, 75 k-points): 4 s on 4 vCPUs (AMD EPYC 9R45).", "Our DFT code, HSE06 single point with band energies (6 atoms, 144 k-points, bands at 2 k-points): 67 s on 16 vCPUs (Intel Xeon).", "Our DFT code, r²SCAN single point with band energies (6 atoms, 144 k-points, bands at 4 k-points): 5 s on 4 vCPUs (AMD EPYC).", "Our DFT code, r²SCAN DFPT Γ-point phonons, permittivity and Born charges with their ground state (6 atoms, 160 k-points, 640-point k-mesh for the density and further k-points of its own for the field's response): 50 s on 16 vCPUs (AMD EPYC).", "pydefect, finite-size charge corrections, 22 runs: 1 to 3 s each on 4 vCPUs (AMD EPYC), summing to 45 s.", "Our DFT code, HSE06 single point of the perfect supercell for the step to the valence-band top (48 atoms, 1 k-point): 63 s on 16 vCPUs (Intel Xeon).", "Our DFT code, HSE06 single point with band edges for the step to the valence-band top (6 atoms, 150 k-points): 54 s on 16 vCPUs (Intel Xeon).", "Its runs, timed or not, include those on the perfect crystal, and the semilocal search for the defect's structures."]}}